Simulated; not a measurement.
{"formula": "CaLaCo2", "space_group": "Amm2", "property": "relaxed structure and formation energy", "method": {"name": "r²SCAN", "program": "dft", "known_error": "On magnetic metals in our tests, it missed measured formation enthalpies by 0.08 eV per atom and volumes by 2% on average. Its competing phases and elements may have used any of our builds. Put on one zero, their energies agreed within 0.13 meV per atom in nine of ten, but about one magnetic run in fifty ended in another state."}, "notes": ["A learned potential took the relaxation's first steps, and DFT finished it. No distortion of lower symmetry was looked for, except any that an order of spins or orbitals brings, so the crystal may be unstable against one.", "The hull is built from a list of measured and predicted phases of these elements, in the same method. Most of those were relaxed by a learned potential and then loosely by DFT, which in a few left the potential's cell as it was.", "In our tests the cohesive energies of 22 transition metals missed by 0.4 eV per atom on average, and a compound carries its elements' errors in proportion.", "The states at the Fermi level are averaged over about 0.1 eV.", "A label such as Co1 counts that element's sites, in the structure's order.", "Our list of phases has no other structure of this formula, so none was compared.", "r²SCAN puts the magnetic metals Cr, Fe and Co too low in energy beside many of their compounds, so one that has been made can seem unstable, most of all where that element is among its competing phases. In our tests, the formation energies of CoSb, Co₂P, Zr₂Co, HfCo₂, FeGe, FeSi and Cr₃Si lay about 0.1 to 0.2 eV per atom above measured ones, but those of Pt's alloys with Cr or Fe (CrPt₃, FePt, FePt₃ and Fe₃Pt) lay about as far below.", "r²SCAN can give a metal moments that are too large, or that the real one lacks, and can choose the wrong order."], "caution": "Some of these results are doubtful; see the notes after them.", "values": {"formation_energy_eV_per_atom": 0.118, "energy_above_hull_meV_per_atom": 154, "cohesive_energy_eV_per_atom": 3.75, "band_gap_eV": 0.0, "states_at_fermi_level_per_eV_per_atom": 0.47, "unenhanced_sommerfeld_coefficient_mJ_per_K2_per_mol_of_atoms": 1.11, "density_g_per_cm3": 5.25, "volume_Å3_per_atom": 23.46, "magnetic_order": "antiferromagnetic", "kind_of_order_is_decided_in_this_method": true, "net_moment_μB_per_formula_unit": 0.0, "dimensions_of_bonding": 3, "is_polar": true, "nearest_neighbours_Å": {"Co–Co": 2.25, "La–Co": 2.96, "Ca–Co": 2.99}, "neighbours": {"Ca": "7 Co (2 at 2.99, 4 at 3.13 and 1 at 3.33 Å) and 6 La (2 at 3.63 and 4 at 3.78 Å)", "La": "7 Co (2 at 2.96, 4 at 3.12 and 1 at 3.37 Å), 6 Ca (2 at 3.63 and 4 at 3.78 Å) and 2 La at 4.00 Å", "Co1": "2 Co at 2.25 Å (126° apart), 3 Ca (2 at 2.99 and 1 at 3.33 Å) and 4 La at 3.12 Å", "Co2": "2 Co at 2.25 Å (126° apart), 3 La (2 at 2.96 and 1 at 3.37 Å) and 4 Ca at 3.13 Å"}, "lowest_mixture_of_other_formulas": [{"formula": "LaCo3", "space_group": "R-3m", "share_of_atoms": 0.5, "formation_energy_eV_per_atom": -0.036, "structure_is_from": "Alexandria"}, {"formula": "LaCo", "space_group": "P6_3/mmc", "share_of_atoms": 0.25, "formation_energy_eV_per_atom": -0.07, "structure_is_from": "our own calculations"}, {"formula": "Ca", "share_of_atoms": 0.25}], "energy_above_that_mixture_meV_per_atom": 154}, "structure": {"cell": {"a": 4.003, "b": 4.364, "c": 10.744}, "sites": [["Ca", "2a", 0, 0, 0], ["La", "2b", 0.5, 0, 0.2813], ["Co", "2a", 0, 0, 0.6904], ["Co", "2b", 0.5, 0, 0.5954]], "relaxed_in": "r²SCAN", "before_relaxation": {"source": "a calculated one from the Alexandria database", "space_group": "Amm2", "cell": {"a": 4.084, "b": 4.286, "c": 10.417}, "sites": [["Ca", "2a", 0, 0, 0], ["La", "2b", 0.5, 0, 0.2842], ["Co", "2a", 0, 0, 0.6909], ["Co", "2b", 0.5, 0, 0.6049]]}}, "notes_on_the_results": {"notes": ["The formation energy is relative to fcc Ca, double hcp La and ferromagnetic fcc Co (lower in r²SCAN than its usual form).", "In its magnetic order, a distortion shifts atoms by up to 0.03 Å, which is averaged out in the structure that is given."]}, "run_times": {"relaxation_and_ground_state": ["The learned potential PET-OMat, first guess at the structure, which DFT may not use (4 atoms): 10 s on 4 vCPUs (AMD EPYC).", "r²SCAN single point, 8 runs: from 15 s (4 atoms, 120 k-points, spin-polarised) to 42 s (8 atoms, 160 k-points, spin-polarised, light settings) on 4 vCPUs (Intel Xeon), summing to 3.1 min.", "r²SCAN single point, 8 runs (spin-polarised): from 13 s (8 atoms, 256 k-points, light settings) to 48 s (16 atoms, 128 k-points, light settings) on 16 vCPUs, summing to 3.5 min.", "r²SCAN relaxation, 3 runs (spin-polarised): from 18 s (4 atoms, 400 k-points, 5 steps) to 65 s (4 atoms, 2,304 k-points, 5 steps) on 16 vCPUs, summing to 1.8 min.", "r²SCAN single point (4 atoms, 320 k-points, spin-polarised, light settings): 1.8 min on 4 vCPUs (Intel Xeon).", "r²SCAN single point with band energies (8 atoms, 486 k-points, bands at 327 k-points, spin-polarised): 84 s on 16 vCPUs (Intel Xeon).", "Together these used 2.1 vCPU-hours."]}}